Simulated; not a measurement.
{"formula": "Rb2SrPu3O12", "space_group": "P-1", "property": "magnetic ground state among collinear orders", "method": {"name": "r²SCAN", "program": "dft", "known_error": "On compounds of Ce, Yb and the actinides in our tests, it told rightly whether a magnet has a net moment or is an antiferromagnet in 29 of 41, and gave moments to 30 of 43 that have no magnetic order."}, "notes": ["The moments are spins alone, and a site's is that within a sphere whose radius is about 0.4 of its atom's shortest bond.", "A label such as Pu1 counts that element's sites, in the structure's order.", "The values with spin–orbit coupling rest on a further run, with no atom moved and the spins started along c. All the others leave it out. A small change in an actinide's spin doesn't show that the coupling matters little.", "A partly filled 5f shell has several states in r²SCAN, and a calculation can end in one that is up to 0.1 eV per atom above the lowest, with another gap and another ranking of the magnetic orders. An order of the 5f electrons can distort a crystal far more here than it really does: in our tests it strained a cubic one by 3.5%.", "The moments on plutonium are the spins alone, without the orbital moment, which opposes the spin and is usually as large or larger. The real moments on plutonium, and their order, may be quite different, or they may vanish.", "The fillings of the 5f orbitals in these states weren't compared, so some of the difference between them may not be a coupling of the spins.", "r²SCAN puts the filled 5f levels of plutonium too high and the empty ones too low, so the real gap may be much wider than r²SCAN's, as it was by 1.5 to 2 eV in our tests of three dioxides.", "With spin–orbit coupling a gap in r²SCAN is usually too narrow, so it needn't be nearer the real one than the gap without."], "caution": "Some of these results are doubtful; see the notes after them.", "values": {"magnetic_order": "ferrimagnetic", "kind_of_order_is_decided_in_this_method": true, "net_moment_μB_per_formula_unit": 2.0, "magnetisation_T": 0.077, "site_moments_μB": {"Pu1": 1.08, "Pu3": 1.64, "Pu2": -1.01, "O5": -0.08, "O4": 0.04, "O3": 0.04, "O2": -0.05, "O6": -0.09}, "with_spin_orbit": {"sizes_of_spin_moments_μB": {"Pu": {"from": 0.93, "to": 1.52}}, "net_spin_moment_μB_per_formula_unit": 1.9}, "without_it_on_the_same_k_points": {"sizes_of_spin_moments_μB": {"Pu": {"from": 1.01, "to": 1.64}}, "net_spin_moment_μB_per_formula_unit": 2.0}, "list_of_orders_from_another_structure_or_filling": [{"order": "spins opposed in none of the Pu–Pu pairs at 4.00 Å, all at 5.99 Å and none at 6.93 Å", "energy_meV_per_magnetic_atom": -0.2}, {"order": "parallel spins", "energy_meV_per_magnetic_atom": 0}, {"order": "spins opposed in 2/3 of the Pu–Pu pairs at 4.00 Å, 1/3 at 5.99 Å and 2/3 at 6.93 Å", "energy_meV_per_magnetic_atom": 3.3}, {"order": "the ground state's order (spins opposed in 2/3 of the Pu–Pu pairs at 4.00 Å, 2/3 at 5.99 Å and 2/3 at 6.93 Å)", "energy_meV_per_magnetic_atom": 3.4}]}, "structure": {"cell": {"a": 7.175, "b": 7.318, "c": 7.351, "alpha": 65.31, "beta": 64.82, "gamma": 65.03}, "sites": [["Rb", "2i", 0.348, 0.3935, 0.3968], ["Sr", "1a", 0, 0, 0], ["Pu", "1b", 0, 0, 0.5], ["Pu", "1c", 0, 0.5, 0], ["Pu", "1d", 0.5, 0, 0], ["O", "2i", 0.0045, 0.6882, 0.6832], ["O", "2i", 0.1954, 0.9861, 0.6065], ["O", "2i", 0.2005, 0.6026, 0.9835], ["O", "2i", 0.2269, 0.2581, 0.882], ["O", "2i", 0.2362, 0.8793, 0.2539], ["O", "2i", 0.4854, 0.8693, 0.8523]], "relaxed_in": "r²SCAN", "starting_structure": "a calculated one from the Alexandria database"}, "ground_state": {"method": "r²SCAN", "program": "dft", "energy_above_hull_meV_per_atom": 18}, "notes_on_the_results": {"notes": ["By their coarse meshes of k-points, the list's energies can be several meV off.", "The runs in the list of orders had another structure, spin state or filling of the orbitals than the ground state, so their energies don't measure the coupling of its spins.", "The crystal's relaxation began in space group R-3m with 18 atoms in the primitive cell, and didn't keep that symmetry.", "Spins are opposed in all of the Pu2–Pu3 pairs at 3.90 Å and in all of the Pu1–Pu2 pairs at 3.96 Å.", "This is the lowest state found from seven collinear starts. The list's distances and energies, per Pu, are from rougher runs with fewer k-points, on the structure to which parallel spins first relaxed. With the two compared states relaxed and with the full k-points, this state lies 183 meV per Pu below parallel spins. The order that is lowest in the list has no final run to set against this one, so the pattern of the opposed spins is in doubt. The list leaves out further states, from +19.5 up.", "This order ends lower than in the list, after a relaxation that strains the crystal by up to 3.5% and shifts atoms by up to 1.10 Å.", "Parallel spins gain 50 meV per Pu by a distortion that changes the crystal's symmetry, to which an opposed order led, and the comparison allows for that. Much of that gain may come from another filling of the f orbitals, and not from the atoms' moves."]}}